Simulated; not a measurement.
{"formula": "SiC", "space_group": "P6_3mc", "property": "point defect", "of": {"defect": "interstitial Mo"}, "method": {"name": "r²SCAN supercell at one k-point, searched from several starting structures in PBEsol, corrected for its size, and set against HSE06's band edges, with the energies of the states that are stable or nearly so from a larger supercell of 184 atoms", "program": "VASP 6.6.1, with our DFT code for the band edges and the permittivity, and pydefect 0.10.1 for the correction", "known_error": "Twenty-nine levels of Ti to Cu, nearly all in tetrahedral semiconductors, were 0.2 eV from measured ones on average, but both in gaps of over 3.5 eV were 0.8 too high; formation energies were 0.5 eV off for Schottky and Frenkel pairs, nearly all in halides, and a like calculation of neutral oxygen vacancies was 0.8 eV off; those tests had no larger supercell and no 4d or 5d guest."}, "notes": ["Charges from +4 to −2 were calculated, in a supercell of 96 atoms whose images lie 10.1 Å apart. There, at one mean-value k-point, away from Γ, VASP relaxed 35 defect structures with PBEsol, and then, with r²SCAN, the best at each charge that the defect held. A relaxation stops, often at its first step in the second functional, once it is predicted to gain under 4 meV more in the first or 8 meV in the second, and that gain is counted. One that runs out of steps may have up to 50 meV left. The size correction (after Kumagai and Oba) uses a static permittivity of 9.8 to 10.4 by axis.", "The remaining notes are on the crystal's structure and ground state.", "A crystal with this formula and space group has been made, but this one began from another, predicted structure, and needn't have the same arrangement of atoms.", "The gap in r²SCAN is typically 20 to 30% too narrow, by our tests."], "caution": "Some of these results are doubtful; see the notes after them.", "structure": {"cell": {"a": 3.078, "c": 10.076}, "sites": [["Si", "2a", 0, 0, 0], ["Si", "2b", "1/3", "2/3", 0.2501], ["C", "2a", 0, 0, 0.1874], ["C", "2b", "1/3", "2/3", 0.4381]], "relaxed_in": "r²SCAN", "starting_structure": "a calculated one from the Alexandria database"}, "values": {"host_band_gap_eV": 3.14, "stable_charges": [4, 3, 2, 1, 0], "transition_levels": [{"charges": "+4/+3", "above_valence_band_eV": 0.02, "below_conduction_band_eV": 3.12}, {"charges": "+3/+2", "above_valence_band_eV": 0.5, "below_conduction_band_eV": 2.65}, {"charges": "+2/+1", "above_valence_band_eV": 1.04, "below_conduction_band_eV": 2.1}, {"charges": "+1/0", "above_valence_band_eV": 1.99, "below_conduction_band_eV": 1.15}], "formation_energy_with_fermi_level_at_valence_band_top_eV": {"+4": 5.58, "+3": 5.6, "+2": 6.09, "+1": 7.13, "0": 9.12, "-1": 12.72}, "formation_energy_with_fermi_level_in_mid_gap_eV": 8.71, "growth_for_these_energies": {"favours_the_defect": "most", "chemical_potentials_from_elements_at_0_K_eV": {"Mo": -0.29}, "in_equilibrium_with": ["solid MoC from the Materials Project", "solid Mo₅Si₃ from the Materials Project"]}, "unpaired_electrons": {"+4": 0, "+3": 1, "+2": null, "+1": 1, "0": 0}, "capture_of_a_carrier": {"charge_before": 0, "captures": "hole", "zero_phonon_line_eV": 1.99, "relaxation_energy_eV": 0.38, "mean_phonon_energy_meV": 79, "huang_rhys_factor": 4.9, "classical_barrier_to_nonradiative_capture_eV": 1.68, "emission_peak_if_radiative_eV": 1.61, "emission_width_at_300_K_eV": 0.43}}, "ground_state": {"method": "r²SCAN", "program": "our DFT code", "energy_above_hull_meV_per_atom": 0, "magnetic_order": "none"}, "notes_on_the_results": {"notes": ["Aligned by the mean electrostatic potential, HSE06's valence-band top lies 0.49 eV below r²SCAN's, and its conduction-band bottom 0.04 eV above r²SCAN's, whose gap is 2.61 eV with the supercell's settings. Unless it is said below, a deep level stays put while those edges move, so its depth changes by that edge's shift.", "With r²SCAN, VASP also relaxed the states that are stable or nearly so in a larger supercell, of 184 atoms whose images lie 13.0 Å apart, and corrected them likewise. That changed their energies by −0.13 eV at +4, −0.06 eV at +3, −0.05 eV at +2, −0.04 eV at +1 and −0.03 eV at 0. The results include those changes, while the structures, the relaxation that follows a capture and any other state's energy are the first cell's. Counting from the valence-band top, the first cell alone gave (+3/+2) at 0.49 eV; (+2/+1) at 1.04 eV; (+1/0) at 1.98 eV.", "No negative state was found to be stable in the gap (though the crossing (0/−1) lies only 0.46 eV inside the conduction band).", "At a charge of +4, it has 3 C at 1.85 to 2.19 Å and 1 Si at 2.23 Å. At a charge of +3, with one unpaired electron and 63% of the atoms' spin on one Mo, it has 5 C at 1.99 to 2.33 Å and 3 Si at 2.24 to 2.32 Å. At a charge of +2, it has 6 C at 2.10 to 2.40 Å and 5 Si at 2.20 to 2.53 Å. At a charge of +1, with one unpaired electron and 78% of the atoms' spin on one Mo, it has 6 C at 2.19 to 2.32 Å and 6 Si at 2.20 to 2.55 Å. At a charge of 0, it has 6 Si at 2.21 to 2.47 Å and 6 C at 2.21 to 2.32 Å.", "From its element at 0 K, whatever else that would form, it costs 0.29 eV less.", "At a charge of 0 the defect can capture a hole from the valence-band top, which frees 1.99 eV. The atoms then move, by 1.0 amu^½ Å in mass-weighted distance, and give 0.38 eV to phonons, so the emission peaks at 1.61 eV. Of that relaxation, 0.08 eV is the correction for the cell's size, mostly for the ions' polarisation beyond it. The motion and its forces are only those within the cell. By the forces that set off that motion, the phonons' mean energy is 79 meV, and so the Huang–Rhys factor is 4.9. That makes the band 0.41 eV wide at half its height in the cold, and 0.43 eV at 300 K. The two states' parabolas cross 1.7 eV up, which is the classical barrier to capture without light. Any error in HSE06's gap passes into these energies. Stiff modes rule the phonons' mean energy, so the Huang–Rhys factor is a lower bound. This isn't the light of a transition within Mo's own d or f shells, which wasn't calculated. In our tests in GaN, this method's emission peaks were 0.15 to 0.9 eV too low.", "Where Mo has a partly filled d or f shell, its levels are less sure, since r²SCAN misplaces such a shell. The spin isn't settled, since in the first supercell, with two unpaired electrons the charge of +2 lies only about 0.03 eV higher than with none. That near the valence-band top, and at so high a charge, (+4/+3) may not lie in the gap at all, given the error of the correction for the cell's size.", "With the Fermi level at the valence-band top, the formation energy is 16.63 eV at a charge of −2. By these runs that charge is never stable, and in a larger cell the defect may not keep it.", "At a charge of −1, where it isn't stable, the last carriers may be the band's own, which only so small a cell holds near the defect. The size correction reaches 3.9 eV in the first supercell, so the energy at a charge of +4 and +3 is less sure. The level (+4/+3) lies inside r²SCAN's own valence band, and would leave the gap if it moved with that edge to HSE06's. Each charge's spin was chosen at a k-point that splits degenerate levels, and in PBEsol unless another came close there, so a higher one may be the true one. Only its likeliest places were calculated, so a lower one may have been missed. Only the nearest neighbours are listed, so longer bonds may be left out. HSE06 often makes so wide a gap too narrow, by a few tenths of an eV or, in the widest, by over 2 eV, so levels may lie further from one edge or both than is given, and one just inside the true gap may be missed. The edges' error also passes into the formation energies of charged states, and of those with a shallow or localised carrier.", "The functionals r²SCAN, HSE06 and DD-RSH-CAM agree that this defect can turn positive (a donor level), but not on its charges: in r²SCAN and DD-RSH-CAM it is stable at a charge of +4, +3, +2, +1 and 0; in HSE06 at +3, +2, +1 and 0. A level counts here however deep it is, and needn't dope the crystal. Of the levels that can be compared, (+2/+1) differs most: r²SCAN, HSE06 and DD-RSH-CAM put it 33%, 27% and 29% of the way up their gaps, and differ by 6% of the gap. These results aren't independent: each hybrid starts from r²SCAN's structures and spins and tries no other charge, and r²SCAN takes HSE06's band edges.", "Across a series of dopants between the atoms in this crystal, r²SCAN, HSE06 and DD-RSH-CAM mostly agree on the trend of the levels that all three give as values. Among 19 dopants, 210 pairs of those levels have the same charges and lie at least 5% of the gap apart in some functional, and all three put 181 of these pairs in the same order. That leaves out any level that one of them doesn't settle, on which they may agree less. On whether a dopant can turn positive, negative, both or neither anywhere in the gap, they agree for 19 of the 19 whose stable charges all three give."]}, "run_times": {"this_property": ["Our DFT code, r²SCAN single point (8 atoms, 192 k-points): 10 s on 4 vCPUs (Intel Xeon).", "Our DFT code, HSE06 single point with band energies (8 atoms, 192 k-points, bands at 2 k-points): 10 s on 16 vCPUs (Intel Xeon).", "Our DFT code, r²SCAN single point with band energies (8 atoms, 300 k-points, bands at 4 k-points): 7 s on 4 vCPUs (Intel Xeon).", "Our DFT code, r²SCAN DFPT Γ-point phonons, permittivity and Born charges with their ground state (8 atoms, 192 k-points, further k-points of its own for the field's response): 13 s on 16 vCPUs (Intel Xeon).", "pydefect, finite-size charge corrections, 42 runs: 2 to 3 s each on 4 vCPUs, summing to 1.9 min.", "Its runs, timed or not, include those on the perfect crystal, and any on an element, but not those behind its hull of competing phases."]}}